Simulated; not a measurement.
{"formula": "BaSbTeO6", "space_group": "P312", "property": "magnetic ground state among collinear orders", "method": {"name": "r²SCAN", "program": "dft", "known_error": "On oxides and halides that come out as metals without a U in our tests, it told rightly whether a magnet has a net moment or is an antiferromagnet in 25 of 44, and gave moments to 32 of 38 that have no magnetic order. Its competing phases and elements may have used any of our builds. Put on one zero, their energies agreed within 0.13 meV per atom in nine of ten, but about one magnetic run in fifty ended in another state."}, "notes": ["The moments are spins alone, and a site's is that within a sphere whose radius is about 0.4 of its atom's shortest bond.", "The values with spin–orbit coupling rest on a further run, with no atom moved and the spins started along c. All the others leave it out.", "The polarisation is averaged over about 0.1 eV.", "Without a U, r²SCAN can turn an insulating oxide or halide with moments into a metal.", "r²SCAN can give a metal moments that are too large, or that the real one lacks, and can choose the wrong order.", "By the formula's charges, its Sb or Te has a partly filled s shell, so in the real crystal those ions may split into two valences, and have no moments. In our tests the lowest forms of BaBiO₃, SrBiO₃ and BiO₂ had two Bi sites and no moments."], "caution": "Some of these results are doubtful; see the notes after them.", "values": {"magnetic_order": "ferromagnetic", "kind_of_order_is_decided_in_this_method": false, "net_moment_μB_per_formula_unit": 0.66, "magnetisation_T": 0.052, "site_moments_μB": {"Te": 0.09, "O": 0.08}, "spin_polarisation_at_fermi_level_percent": 56, "with_spin_orbit": {"net_spin_moment_μB_per_formula_unit": 0.63}, "without_it_on_the_same_k_points": {"net_spin_moment_μB_per_formula_unit": 0.63}, "list_of_orders": [{"order": "parallel spins", "energy_meV_per_magnetic_atom": 0}, {"order": "no moments", "energy_meV_per_magnetic_atom": 1.2}]}, "structure": {"cell": {"a": 5.444, "c": 5.76}, "sites": [["Ba", "1a", 0, 0, 0], ["Sb", "1d", "1/3", "2/3", 0.5], ["Te", "1f", "2/3", "1/3", 0.5], ["O", "6l", 0.0079, 0.3901, 0.6963]], "relaxed_in": "r²SCAN", "starting_structure": "a calculated one from the Alexandria database"}, "ground_state": {"method": "r²SCAN", "program": "dft", "energy_above_hull_meV_per_atom": 130}, "notes_on_the_results": {"notes": ["By their coarse meshes of k-points, the list's energies can be several meV off.", "The magnetic order is undecided, since no order with opposed spins was tried. The values are for parallel spins.", "This is the lowest state found from two collinear starts. The list's distances and energies, per Te or O atom, are from rougher runs with fewer k-points, on the structure relaxed from parallel spins. With the two compared states relaxed and with the full k-points, the best other state lies 0.6 meV per Te or O atom higher.", "It isn't a half-metal: the majority spin has a gap of 2.21 eV, but the Fermi level lies 0.08 eV below it."]}}